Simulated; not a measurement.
{"formula": "HoHg", "space_group": "Pm-3m", "property": "relaxed structure and formation energy", "method": {"name": "r²SCAN", "program": "our DFT code", "known_error": "On compounds of trivalent lanthanides with 4f in the core in our tests, it missed measured volumes by 1.5% and five formation enthalpies by 0.1 eV per atom on average. Its competing phases and elements may have used one too. Put on one zero, their energies agreed within 0.13 meV per atom in nine of ten, but about one magnetic run in fifty ended in another state."}, "notes": ["A learned potential took the relaxation's first steps, and DFT finished it. No distortion of lower symmetry was looked for, except any that an order of spins or orbitals brings, so the crystal may be unstable against one.", "The values with spin–orbit coupling rest on a further run, with no atom moved. All the others leave it out. In our tests on six compounds, our DFT code and VASP differed by 0.01 eV per atom on average in the coupling's effect on the formation energy. The coupling's change in the states at the Fermi level is from a coarse mesh of k-points, which in our tests left it up to 0.06 per eV per atom off.", "The hull is built from a list of measured and predicted phases of these elements, in the same method. Most of those were relaxed by a learned potential and then loosely by DFT, which in a few left the potential's cell as it was.", "The states at the Fermi level are averaged over about 0.1 eV.", "Our list of phases has no other structure of this formula, so none was compared.", "Ho is calculated as trivalent, with its 4f electrons held in the core, so their moment and levels are left out. Its PAW file is pslibrary's, regenerated with an added f projector that was set by agreement with VASP.", "Its values with spin–orbit coupling are our DFT code's without it, plus the changes that VASP finds in r²SCAN, since our DFT code can't add it with our PAW files that hold 4f electrons in the core."], "values": {"formation_energy_eV_per_atom": -0.579, "energy_above_hull_meV_per_atom": 0, "band_gap_eV": 0.0, "states_at_fermi_level_per_eV_per_atom": 0.65, "unenhanced_sommerfeld_coefficient_mJ_per_K2_per_mol_of_atoms": 1.54, "density_g_per_cm3": 12.26, "volume_Å3_per_atom": 24.74, "magnetic_order_without_4f_moments": "none", "formation_energy_with_spin_orbit_eV_per_atom": -0.606, "band_gap_with_spin_orbit_eV": 0.0, "states_at_fermi_level_with_spin_orbit_per_eV_per_atom": 0.66, "dimensions_of_bonding": 3, "is_polar": false, "nearest_neighbours_Å": {"Ho–Hg": 3.18}, "neighbours": {"Ho": "8 Hg at 3.18 Å and 6 Ho at 3.67 Å", "Hg": "8 Ho at 3.18 Å [cube]"}, "shortest_distances_of_other_pairs_Å": {"Hg–Hg": 3.67}, "lowest_mixture_of_other_formulas": [{"formula": "Ho3Hg4", "space_group": "R-3", "share_of_atoms": 0.7, "formation_energy_eV_per_atom": -0.555, "structure_is_by_analogy": true}, {"formula": "Ho2Hg", "space_group": "Pnma", "share_of_atoms": 0.3, "formation_energy_eV_per_atom": -0.465, "structure_is_from": "OQMD"}], "energy_above_that_mixture_meV_per_atom": -51}, "measured": ["Measured at an unlisted temperature: a = 3.660 Å (Iandelli and Palenzona, Journal of the Less-Common Metals 9, 1, 1965; COD 1523865). The relaxed volume is 0.9% larger.", "Measured: volume 24.23 Å³/atom (diffraction)."], "structure": {"cell": {"a": 3.671}, "sites": [["Ho", "1a", 0, 0, 0], ["Hg", "1b", 0.5, 0.5, 0.5]], "relaxed_in": "r²SCAN", "before_relaxation": {"source": "a measured one from the Crystallography Open Database", "space_group": "Pm-3m", "cell": {"a": 3.66}, "sites": [["Ho", "1a", 0, 0, 0], ["Hg", "1b", 0.5, 0.5, 0.5]]}}, "notes_on_the_results": {"notes": ["The formation energy is relative to hcp Ho (with weak ferromagnetic 5d moments in r²SCAN; another order or stacking of that metal may lie slightly lower) and solid Hg.", "The relaxed crystal is itself among the listed phases, one from the Materials Project, and the Materials Project or the COD lists a sample in its space group.", "Formation energies here have false steps from one lanthanide to the next. The energy above the hull mostly cancels these steps. These calculations overstate the lanthanides' contraction. In our r²SCAN tests against measured cells, insulators' volumes were typically 2% too large with Pr or Nd and 1 to 2% too small with Dy to Tm, against 0.5% too large with Y, La or Lu.", "No lower state came from starting with parallel or opposed spins.", "In r²SCAN the crystal came out without moments, but a metal with much Ho can have a lower state with weak 5d moments, as the element has. Its formation energy, and any height above the hull, would then be slightly too high."]}, "run_times": {"relaxation_and_ground_state": ["Our DFT code, r²SCAN single point, 8 runs: from 5 s (2 atoms, 256 k-points, spin-polarised) to 10 s (4 atoms, 512 k-points, spin-polarised, light settings) on 4 vCPUs, summing to 51 s.", "Our DFT code, r²SCAN relaxation, 2 runs (2 atoms, 5 steps): 11 s (2,048 k-points) and 12 s (4,394 k-points) on 4 vCPUs.", "Our DFT code, r²SCAN single point with band energies (2 atoms, 864 k-points, bands at 176 k-points): 7 s on 4 vCPUs (AMD EPYC)."]}}